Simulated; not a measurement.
{"formula": "BaZn(CO3)2", "space_group": "R-3", "property": "relaxed structure and formation energy", "method": {"name": "r²SCAN", "program": "dft", "known_error": "On oxides and halides in our tests, it missed measured formation enthalpies by 0.07 eV per atom and volumes by 1% on average. Its competing phases and elements may have used any of our builds. Put on one zero, their energies agreed within 0.13 meV per atom in nine of ten, but about one magnetic run in fifty ended in another state."}, "notes": ["A learned potential took the relaxation's first steps, and DFT finished it. No distortion of lower symmetry was looked for, except any that an order of spins or orbitals brings, so the crystal may be unstable against one.", "The hull is built from a list of measured and predicted phases of these elements, in the same method. Most of those were relaxed by a learned potential and then loosely by DFT, which in a few left the potential's cell as it was.", "The formation energy is relative to bcc Ba, hcp Zn, graphite and O₂ molecules.", "Our list of phases has no other structure of this formula, so none was compared.", "The gap in r²SCAN is typically 20 to 30% too narrow, by our tests."], "structure": {"cell": {"a": 5.015, "c": 17.078}, "sites": [["Ba", "3a", 0, 0, 0], ["Zn", "3b", 0, 0, 0.5], ["C", "6c", 0, 0, 0.2378], ["O", "18f", 0.0442, 0.4673, 0.9069]], "relaxed_in": "r²SCAN", "before_relaxation": {"source": "a calculated one, made by putting other elements into a structure from the Materials Project or the Crystallography Open Database and relaxing it with the learned potential PET-OMat", "space_group": "R-3", "cell": {"a": 5.07, "c": 17.592}, "sites": [["Ba", "3a", 0, 0, 0], ["Zn", "3b", 0, 0, 0.5], ["C", "6c", 0, 0, 0.2365], ["O", "18f", 0.0474, 0.4577, 0.9058]]}}, "values": {"formation_energy_eV_per_atom": -1.987, "energy_above_hull_meV_per_atom": 25, "cohesive_energy_eV_per_atom": 5.56, "band_gap_eV": 4.54, "gap_is_direct": false, "least_direct_gap_eV": 4.56, "density_g_per_cm3": 4.32, "volume_Å3_per_atom": 12.4, "magnetic_order": "none", "dimensions_of_bonding": 3, "is_polar": false, "nearest_neighbours_Å": {"C–O": 1.29, "Zn–O": 2.08, "Ba–O": 2.75}, "neighbours": {"Ba": "12 O (6 at 2.75 and 6 at 3.21 Å)", "Zn": "6 O at 2.08 Å [ZnO₆ octahedron]", "C": "3 O at 1.29 Å", "O": "1 C at 1.29 Å, 1 Zn at 2.08 Å (C–O–Zn 136°) and 2 Ba at 2.75 and 3.21 Å"}, "shortest_distances_of_other_pairs_Å": {"Ba–C": 3.32}, "lowest_mixture_of_other_formulas": [{"formula": "BaCO3", "space_group": "Pnma", "share_of_atoms": 0.5, "formation_energy_eV_per_atom": -2.45, "structure_is_from": "the Materials Project"}, {"formula": "ZnCO3", "space_group": "R-3c", "share_of_atoms": 0.5, "formation_energy_eV_per_atom": -1.574, "structure_is_from": "the Materials Project"}], "energy_above_that_mixture_meV_per_atom": 25}, "notes_on_the_results": {"notes": ["Through its 12 O, Ba shares edges with 6 Ba, 6 Zn and 6 C. Through its 6 O, Zn shares edges with 6 Ba, and corners with 6 C. Through its 3 O, C shares edges with 3 Ba, and corners with 3 Zn.", "No moments survive from a start with parallel spins.", "The band gap is indirect, from the zone-boundary point k = (0.5, 0, 0.5) to the zone-boundary point k = (0, 0, 1.5). The least direct gap lies at the zone-boundary point k = (0, 0, 1.5). Here k is in the reciprocal axes of the conventional cell."]}, "run_times": {"relaxation_and_ground_state": ["The learned potential PET-MAD, first guess at the structure, which DFT may not use (10 atoms): 10 s on 4 vCPUs (Intel Xeon).", "r²SCAN single point, 2 runs (10 atoms): 9 s (81 k-points, spin-polarised) and 11 s (320 k-points) on 4 vCPUs (AMD EPYC).", "r²SCAN relaxation (10 atoms, 81 k-points, 6 steps): 10 s on 4 vCPUs (AMD EPYC).", "r²SCAN single point with band energies, 3 runs (10 atoms, 81 k-points): from 7 s (bands at 13 k-points) to 14 s (bands at 92 k-points) on 4 vCPUs (AMD EPYC), summing to 30 s.", "Together these used 4.7 vCPU-minutes."]}}